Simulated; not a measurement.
{"formula": "EuSc2Te4", "space_group": "P2/m", "property": "electric field gradients and quadrupole couplings", "method": {"name": "r²SCAN+rVV10", "program": "dft", "known_error": "In our tests on 74 crystals, none a known magnet or with a U, 83 quadrupole couplings lay typically 10% from the measured ones, but small ones can be far off, and in four salts with nearly degenerate d orbitals Fe's Mössbauer splittings were mostly 1.6 to 3 times too large."}, "notes": ["The gradients are for atoms at rest. Vzz is the tensor's principal value of largest size. A coupling is the size of eQVzz/h, for the isotope's tabulated quadrupole moment Q (Stone, IAEA, INDC(NDS)-0833, 2021). A site's number counts its element's sites in the structure's order.", "Spin–orbit coupling is left out, which can move the gradients at and beside Eu and Te. In our tests it moved some heavy elements' by next to nothing, and Bi's in Bi₂Se₃ by over half.", "We haven't compared a gradient at Eu with measurement, so the known error doesn't cover it.", "The gradients are those of the magnetic state, whose order, uneven filling of the orbitals or slight distortion can give a site a gradient or an asymmetry that the structure's symmetry forbids. Where it makes a site's atoms differ, the largest is given. An NQR line leaves out the hyperfine field of that order, which would split it.", "The remaining notes are on the crystal's structure and ground state.", "r²SCAN can make the volume of a compound of divalent Eu 5% too small."], "caution": "Some of these results are doubtful; see the notes after them.", "structure": {"cell": {"a": 7.205, "b": 4.237, "c": 7.737, "beta": 107.68}, "sites": [["Eu", "1a", 0, 0, 0], ["Sc", "1f", 0, 0.5, 0.5], ["Sc", "1g", 0.5, 0, 0.5], ["Te", "2m", 0.2452, 0, 0.7228], ["Te", "2n", 0.267, 0.5, 0.2725]], "relaxed_in": "r²SCAN+rVV10", "starting_structure": "a calculated one, made by putting other elements into a structure from the Materials Project or the Crystallography Open Database and relaxing it with the learned potential PET-OMat"}, "values": {"sites": {"Eu": {"Vzz_1e21_V_per_m2": -4.26, "asymmetry": 0.48, "isotope": "151Eu", "quadrupole_coupling_size_MHz": 93.1, "highest_NQR_line_MHz": 26.8}, "Sc1": {"Vzz_1e21_V_per_m2": 0.85, "asymmetry": 0.35, "Vzz_axis": "towards a neighbouring Te", "isotope": "45Sc", "quadrupole_coupling_size_MHz": 4.53, "highest_NQR_line_MHz": 0.96}, "Sc2": {"Vzz_1e21_V_per_m2": -1.72, "asymmetry": 0.02, "Vzz_axis": "towards a neighbouring Te", "isotope": "45Sc", "quadrupole_coupling_size_MHz": 9.17, "highest_NQR_line_MHz": 1.97}, "Te1": {"Vzz_1e21_V_per_m2": -2.93, "asymmetry": 0.35}, "Te2": {"Vzz_1e21_V_per_m2": -3.29, "asymmetry": 0.38}}}, "ground_state": {"method": "r²SCAN+rVV10", "program": "dft", "energy_above_hull_meV_per_atom": 29, "magnetic_order": "ferromagnetic", "kind_of_order_is_decided_in_this_method": false}, "notes_on_the_results": {"notes": ["At Eu, Te1 and Te2, a coarser mesh of k-points may change the gradient by up to a quarter, or by 0.04 × 10²¹ V/m² where it is small.", "The remaining notes are on the crystal's structure and ground state.", "The crystal lies 29 meV per atom above another structure of this formula, one built by analogy in space group Pnma.", "The magnetic order is undecided, since the lowest states are too close to rank with confidence.", "r²SCAN puts europium's filled 4f states too high, which often closes a gap, and then makes its magnetic order unreliable. In that functional the crystal's electrons nearly fill whole bands, so the real one may well be a semiconductor.", "Spin–orbit coupling takes the ground state's density of states at the Fermi level from 0.17 to 0.65 per eV per atom. So large a change may come from a sharp peak, and is then unreliable.", "r²SCAN+rVV10 can choose the wrong magnetic order in a metal."]}, "run_times": {"this_property": ["r²SCAN+rVV10 single point with electric field gradients, 2 runs (7 atoms, spin-polarised): 1.8 min (864 k-points) and 4.5 min (1,760 k-points) on 16 vCPUs (Intel Xeon)."]}}